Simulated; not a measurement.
{"molecule": "Al2Me6", "what": "The cross section and rate for the ionisation of trimethylaluminium dimer by electrons, with its polarisability, in the gas", "formula": "C6H18Al2", "ligands": {"Me": "methyl"}, "about": "Each species is calculated as one molecule in vacuum, in its lowest form found. Molecules are chosen to fill series, and some have never been made.", "series": ["The ions of the dimer of AlMe2X, in the gas", "The ions of the dimer of AlX3, in the gas", "The ions of the dimer of AlMe₃₋ₙClₙ, in the gas"], "method": {"structure": "The lowest form found of the neutral, a singlet, from starts that the learned potential OrbMol-v2 proposed. It was relaxed in ωB97X-D3(BJ), in PySCF.", "cross_section": "The binary-encounter-Bethe (BEB) model of Kim and Rudd (Phys. Rev. A 50, 3954), a formula with no fitted constant, on the binding and kinetic energies of Hartree–Fock orbitals from PySCF 2.15.1. Those are in def2-TZVP. The level with the largest share (98%) of the orbital that ωB97X-D3(BJ)'s ion lacks is moved to ωB97M-V's vertical ionisation energy, as is any that lies above that, and the others keep Hartree–Fock's energies, which are often too deep. The rates depend strongly on those levels, so they're rougher than the peak. It's the total over all the ions that a collision gives, but leaves out excitation followed by autoionisation. Orbitals of like energies are listed together. Atoms beyond Ne have that basis uncontracted, and SBKJC core potentials, after Huo and Kim (Chem. Phys. Lett. 319, 576). Ionisation from those cores is left out.", "on_G₀W₀'s_levels": "The same sum, on ωB97X-D3(BJ)'s orbitals in that basis, with their binding energies from PySCF's G₀W₀ (density-fitted, by analytic continuation), and with no level moved. Each estimates a band of the photoelectron spectrum, without spin–orbit coupling, though beyond about 20 eV a real band often breaks up into satellites. Levels that DFT puts deeper than 40 eV only keep DFT's energies, and are marked so. A level's make-up is Löwdin's, in the free atoms' orbitals.", "dipole_and_polarisability": "ωB97M-V without its VV10 term, in PySCF, with all electrons in x2c-TZVPPall and diffuse functions. The polarisability is the electronic part alone, from the dipole in small static fields."}, "checks_against_measurements": ["On 13 measured peak cross sections of main-group molecules (etchants, CO2 and halides of Si, Ga, Ge and Sn), BEB on Hartree–Fock's levels is off by a mean of 1.54 Å² (20.6%), and it misses the limits that were set beforehand (20% in values, 50% in their differences, and 85% of those with the right sign). Its mean signed error is -9.8%, and its largest is 3.71 Å². Its differences between related molecules are 38% off, and 10 of the 11 that are clearly not zero have the right sign. On those 13, BEB on G₀W₀'s levels is off by 22.7%, and misses the limits too. On 7 more (alcohols, oxides of nitrogen and C2H2), which are too few to judge, the two are off by 12.5% and 20.6%, or 16.1% and 19.5% with a rough value for SiMe4.", "The rates, and the cross sections away from the peak, aren't checked.", "On 240 measured photoelectron bands up to 20 eV, of 50 small closed-shell molecules with no metal (matched in order), G₀W₀ is off by a mean of 0.24 eV (1.6%) and at most 1.0 eV, which passes the limit of 3% that was set beforehand. On 58 measured first bands of closed shells, many with heavy atoms, G₀W₀ is off by a mean of 0.15 eV (1.3%) and at most 0.5 eV, which passes the limit of 3% that was set beforehand. Radicals' aren't checked.", "On 16 measured polarisabilities (of hydrides, halides, three metallocenes and OsO4), ωB97M-V is off by a mean of 0.31 Å³ (3.6%), which passes the limit of 6% that was set beforehand, as do its trends. It had no case like this one, so this counts as unchecked."], "vertical_ionisation_energy_eV": {"ωB97M-V": 9.61, "PBE0-D3(BJ)": 9.01, "r²SCAN-D4": 8.67, "B2GP-PLYP-D3(BJ)": 9.56, "CCSD(T)": 9.73}, "Hartree–Fock_orbitals_[binding_eV,kinetic_eV,electrons]": [[10.6, 27.4, 4, "moved to the ionisation energy"], [11.4, 27.2, 4], [12.1, 25.1, 2], [14.1, 25.7, 10], [14.5, 24.0, 6], [15.7, 19.5, 2], [15.8, 23.9, 4], [16.3, 22.9, 4], [24.6, 32.0, 8], [26.0, 32.2, 2], [26.5, 29.1, 2], [304.6, 435.9, 12]], "BEB_cross_section_Å²": {"10 eV": 0.122, "12 eV": 0.907, "15 eV": 3.09, "20 eV": 8.85, "30 eV": 16.7, "50 eV": 22.8, "70 eV": 23.7, "100 eV": 22.7, "200 eV": 17.5, "500 eV": 10.0, "1000 eV": 6.02}, "its_peak": {"eV": 69, "Å²": 23.7}, "BEB_rate_coefficient_for_Maxwellian_electrons_m³_per_s": {"kT = 2 eV": {"value": 5.4e-16, "with_the_methods'_highest_and_lowest_ionisation_energies": [5.2e-16, 8.3e-16]}, "kT = 3 eV": {"value": 4.6e-15, "with_the_methods'_highest_and_lowest_ionisation_energies": [4.5e-15, 5.9e-15]}, "kT = 5 eV": {"value": 3.1e-14, "with_the_methods'_highest_and_lowest_ionisation_energies": [3.1e-14, 3.6e-14]}, "kT = 10 eV": {"value": 1.7e-13, "with_the_methods'_highest_and_lowest_ionisation_energies": [1.6e-13, 1.8e-13]}}, "on_G₀W₀'s_levels": {"G₀W₀_levels_[binding_eV,kinetic_eV,electrons,make-up]": [[9.9, 28.1, 4, "76% C 2p"], [10.6, 27.9, 4, "77% C 2p"], [11.3, 25.6, 2, "68% C 2p"], [13.3, 26.5, 8, "58% C 2p, 39% H 1s"], [13.6, 25.1, 6, "59% C 2p, 38% H 1s"], [13.8, 23.4, 2, "59% C 2p, 35% H 1s"], [14.7, 25.2, 2, "59% C 2p, 37% H 1s"], [14.8, 21.4, 4, "60% C 2p, 23% H 1s"], [15.3, 23.0, 4, "60% C 2p, 32% H 1s"], [21.6, 32.8, 8, "51% C 2s, 39% H 1s"], [22.7, 32.9, 2, "50% C 2s, 37% H 1s"], [23.2, 29.4, 2, "48% C 2s, 35% H 1s"], [278.8, 435.5, 12, "99% C 1s", "DFT's"]], "BEB_cross_section_Å²": {"10 eV": 0.0179, "12 eV": 1.02, "15 eV": 3.83, "20 eV": 10.3, "30 eV": 19.0, "50 eV": 25.2, "70 eV": 26.0, "100 eV": 24.7, "200 eV": 18.9, "500 eV": 10.8, "1000 eV": 6.46}, "its_peak": {"eV": 67, "Å²": 26.0}, "BEB_rate_coefficient_for_Maxwellian_electrons_m³_per_s": {"kT = 2 eV": 6.1e-16, "kT = 3 eV": 5.3e-15, "kT = 5 eV": 3.6e-14, "kT = 10 eV": 1.9e-13}, "agreement": "Its first level, at 9.90 eV, is 3% above ωB97M-V's vertical ionisation energy. Its peak is 10% above that on Hartree–Fock's levels, and its rate at kT = 3 eV is 16% above theirs."}, "in_ωB97M-V": {"dipole_moment_D": 0.22, "mean_polarisability_Å³": 19.0}, "atoms_in_ωB97X-D3(BJ)_Å": "Al 0.000 0.000 0.000; C 1.443 -0.306 1.280; H 1.062 -0.496 2.298; H 2.062 -1.175 0.996; H 2.124 0.561 1.343; C -1.138 1.580 0.852; H -0.895 1.641 1.923; H -0.391 2.188 0.309; H -2.060 2.169 0.689; C 0.308 0.368 -1.897; H 0.915 1.279 -2.040; H -0.629 0.512 -2.460; H 0.856 -0.456 -2.386; Al -2.499 -0.029 0.574; C -3.613 0.321 -0.996; H -3.018 0.482 -1.911; H -4.242 1.217 -0.856; H -4.301 -0.518 -1.201; C -1.251 -1.707 0.196; H -0.539 -2.108 -0.550; H -2.207 -2.128 -0.166; H -1.024 -2.190 1.158; C -3.232 -0.359 2.355; H -3.895 -1.242 2.366; H -2.440 -0.536 3.103; H -3.834 0.494 2.712", "run_times": ["ωB97X-D3(BJ) relaxations of a neutral species, with its vibrations, and its single points in four functionals and with spin–orbit coupling, and its ions at that structure, its Hartree–Fock orbitals and its dipole in small fields, in PySCF (26 atoms): 1,186 s on 8 vCPUs (AMD EPYC).", "ωB97X-D3(BJ) single points of a neutral and its cation, with the neutral's Hartree–Fock orbitals and G0W0 levels, in PySCF (26 atoms): 189 s on 8 vCPUs (Intel Xeon)."]}